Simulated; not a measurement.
{"series": "one dangling bond's passivants (at H172, a dangling bond on C, backed by three Si) in a stack of Al₂O₃ on 4H-SiC(0001), by the passivant", "what_changes": "the passivant", "about": "These values are gathered from the members' own records, and the series may have further members that aren't given here. A pair of members is compared in the methods that have both. The methods disagree on it if two put it in opposite orders, each by more than any stated margin, and it's otherwise too close to tell if one is within that margin. Signs are counted likewise. A percentage is null where the mean size is within the margin. Agreement between methods doesn't show that they're right.", "quantities": [{"quantity": "the energy that passivation takes up, in eV, with atoms exchanged with their elements and the Fermi level at mid-gap in 4H-SiC", "methods_and_checks": ["Plane-wave PAW DFT, with waves that fade out about a cutoff of 510 eV and end at 561, the one k-point (¼, ¼, ¼) and 0.01 eV of Gaussian smearing. The meta-GGA r²SCAN and the screened hybrid HSE06 each relaxed all the atoms, at a fixed lattice. The learned potential PET-MAD proposed the forms. Each defect is in its lowest held charge, and a group such as OH is whole unless a note says otherwise. A layer's band edges are calculated apart, in the same functional on a k-mesh, and lined up by the potential at its inner atoms. They are the bulk material's, and lack a thin layer's confinement, though a monolayer's are those of the lone sheet. A crystal's have r²SCAN's shift from spin–orbit coupling, which nothing else has, and a glass's lie in the tails of its bands. Against 10 measured activation energies of H₂'s reaction with dangling bonds and of the H's loss, with zero-point terms, HSE06 was 0.35 eV off on average (16% of their size). That missed our marks, but beat predicting no change between like cases. The others' mean misses were: HISS 0.36 eV (17%), r²SCAN 0.39 eV (18%). At the Si and Ge of a channel, its barriers counted from H₂ in the gas were on average 0.33 eV too low (21%), and its energies to free an H atom 0.48 eV too high (18%). Some of the measured barriers count from H₂ dissolved in the oxide, which could move that first error by 0.1 eV (6%) either way. Those are all in Si, SiGe, SiC or SiO₂, and no other material's, passivant's or step's energy was checked. r²SCAN's anharmonic X–H stretches were on average 2.6% from 12 measured ones, some of them on free surfaces. That failed our check, as it did no better between like cases than predicting no change. Against 10 measured levels of dangling bonds at Si and SiC under SiO₂, HSE06 was 0.58 eV off on average (28% of the gap). That failed our check, as it did no better between like cases than predicting no change. On Si its +1/0 levels were on average 0.31 eV too low (28%), and its 0/−1 levels 0.13 eV too high (12%). On SiC those of a C adatom over a second-layer C, which may not be the measured centre, were 2.01 eV too high (62%). On the hollow site, which was tried afterwards, its +1/0 level was 0.43 eV too low (13%), and its 0/−1 level 0.92 eV too high (28%). Against 46 measured levels of main-group defects in bulk crystals, placed in the middle of such stacks' channels, HSE06 gave a value for 43, and was 0.13 eV off on average (7% of the gap). That missed our marks, but beat predicting no change between like cases. Against 24 measured levels of transition metals placed likewise, HSE06 was 0.18 eV off on average (13% of the gap). That passed our check. Against 9 measured levels in insulators, which are less surely assigned, HSE06 gave a value for 7, and was 0.54 eV off on average (8% of the insulator's calculated gap), mostly too low. That missed our marks, but beat predicting no change between like cases. Against 36 measured valence offsets at insulators, HSE06 was 0.73 eV off on average (36% of their size), mostly too low. That missed our marks, but beat predicting no change between like cases. HSE06's isotropic hyperfine couplings were a median of 22% from 9 measured ones. That missed our marks, but beat predicting no change between like cases. For Al₂O₃ on 4H-SiC(0001), the HSE06 barrier for holes from 4H-SiC into amorphous Al₂O₃, at its (0001) face, is 0.25 eV (14%) under one laboratory's measurement. For Al₂O₃ on 4H-SiC(0001), the HSE06 barrier for electrons from 4H-SiC into amorphous Al₂O₃, at its (0001) face, is 0.89 eV (57%) under one laboratory's measurement. On Al₂O₃ on 4H-SiC(0001): The disorder of so small a cell leaves a built-in field of about 0.9 V/nm in the film, in HSE06, which shifts its levels with depth."], "members": [{"member": "B in place of the C", "note": "At mid-gap HSE06 has the charge −1 when bare, and 0 with the passivant.", "HSE06": 1.33, "HISS": 1.23, "r²SCAN": 1.5}, {"member": "Cl", "note": "At mid-gap HSE06 has the charge −1 when bare, and −1 with the passivant. The stack was built round an H atom at this site, so a larger passivant may have less room than one that was there as the insulator grew. In HSE06 the passivant isn't only a cap, as it also bonds to other atoms: in charge 0, Al249 and Al261. Such a charge's energies aren't those of one bond. In HSE06's charge −1 the passivant has left the defect's own atoms, and bonds to Al176, Al193 and Al249. In HSE06's charge −2 the passivant has left the defect's own atoms, and bonds to Al176, Al193 and Al249. With the passivant: In HSE06's charge −1 and −2 every held start rebonded, so that the defect left the site at which it was made, or spread into the glass. A level to a charge that stayed includes that rearrangement, which needn't be undone when the carrier returns. With the passivant: In charge 0 the atoms ended in different forms in HSE06 and r²SCAN, so part of their difference is one of structure.", "HSE06": 0.23, "HISS": -0.11, "r²SCAN": -0.01}, {"member": "F", "note": "At mid-gap HSE06 has the charge −1 when bare, and 0 with the passivant. The stack was built round an H atom at this site, so a larger passivant may have less room than one that was there as the insulator grew. In HSE06 the passivant isn't only a cap, as it also bonds to other atoms: in charge 0, Al261. Such a charge's energies aren't those of one bond. With the passivant: In charge 0 the atoms ended in different forms in HSE06 and r²SCAN, so part of their difference is one of structure.", "HSE06": -2.26, "HISS": -2.63, "r²SCAN": -2.13}, {"member": "H", "note": "At mid-gap HSE06 has the charge −1 when bare, and 0 with the passivant.", "HSE06": -1.65, "HISS": -1.86, "r²SCAN": -1.46}, {"member": "N in place of the C", "note": "At mid-gap HSE06 has the charge −1 when bare, and 0 with the passivant.", "HSE06": -3.01, "HISS": -3.26, "r²SCAN": -2.94}, {"member": "NH₂", "note": "At mid-gap HSE06 has the charge −1 when bare, and 0 with the passivant. The stack was built round an H atom at this site, so a larger passivant may have less room than one that was there as the insulator grew. In HSE06 the passivant isn't only a cap, as it also bonds to other atoms: in charge 0, Al261. Such a charge's energies aren't those of one bond.", "HSE06": -0.39, "HISS": -0.73, "r²SCAN": -0.1}, {"member": "OH", "note": "At mid-gap HSE06 has the charge −1 when bare, and 0 with the passivant. The stack was built round an H atom at this site, so a larger passivant may have less room than one that was there as the insulator grew. In HSE06 the passivant isn't only a cap, as it also bonds to other atoms: in charge +2, +1 and 0, Al261. Such a charge's energies aren't those of one bond. In HSE06's charge +2 the group has come apart, as H287 has left it. In HSE06's charge +1 the group has come apart, as H287 has left it. With the passivant: In HSE06's charge +2 and +1 every held start rebonded, so that the defect left the site at which it was made, or spread into the glass. A level to a charge that stayed includes that rearrangement, which needn't be undone when the carrier returns.", "HSE06": -2.05, "HISS": -2.45, "r²SCAN": -1.8}, {"member": "P in place of the C", "note": "At mid-gap HSE06 has the charge −1 when bare, and 0 with the passivant.", "HSE06": -0.55, "HISS": -0.7, "r²SCAN": -0.25}, {"member": "SH", "note": "At mid-gap HSE06 has the charge −1 when bare, and 0 with the passivant. The stack was built round an H atom at this site, so a larger passivant may have less room than one that was there as the insulator grew. In HSE06 the passivant isn't only a cap, as it also bonds to other atoms: in charge 0, Al193 and Al249. Such a charge's energies aren't those of one bond. In HSE06's charge −1 the group has come apart, as H287 has left it. In HSE06's charge −1 the passivant has left the defect's own atoms, and bonds to Al193, O256 and Al261. In HSE06's charge −2 the group has come apart, as H287 has left it. In HSE06's charge −2 the passivant has left the defect's own atoms, and bonds to Al193, O256, Al261 and Al280. With the passivant: In HSE06's charge −1 and −2 every held start rebonded, so that the defect left the site at which it was made, or spread into the glass. A level to a charge that stayed includes that rearrangement, which needn't be undone when the carrier returns. With the passivant: In r²SCAN charge 0 lies 0.11 eV lower, by its relaxation alone, once the defect has moved to a site nearby, which isn't counted here.", "HSE06": 1.8, "HISS": 1.64, "r²SCAN": 2.01}], "agreement": {"margin": 0.05, "all methods": {"on_each_member's_sign": {"agree": 8, "disagree": 1}, "on_each_pair's_order": {"agree": 35, "disagree": 0, "too_close_to_tell": 1}}, "HISS against HSE06": {"on_each_member's_sign": {"agree": 8, "disagree": 1}, "on_each_pair's_order": {"agree": 35, "disagree": 0, "too_close_to_tell": 1}, "mean_difference": -0.258, "mean_absolute_difference_as_percent_of_the_mean_size": 17.5, "mean_absolute_difference_in_changes_between_members_as_percent_of_their_mean_size": 6.6}, "r²SCAN against HSE06": {"on_each_member's_sign": {"agree": 8, "disagree": 0, "too_close_to_tell": 1}, "on_each_pair's_order": {"agree": 36, "disagree": 0}, "mean_difference": 0.152, "mean_absolute_difference_as_percent_of_the_mean_size": 13.9, "mean_absolute_difference_in_changes_between_members_as_percent_of_their_mean_size": 8.7}}}, {"quantity": "the level +2/+1 with the passivant, in eV over the valence edge of 4H-SiC", "methods_and_checks": ["Plane-wave PAW DFT, with waves that fade out about a cutoff of 510 eV and end at 561, the one k-point (¼, ¼, ¼) and 0.01 eV of Gaussian smearing. The meta-GGA r²SCAN and the screened hybrid HSE06 each relaxed all the atoms, at a fixed lattice. The learned potential PET-MAD proposed the forms. Each defect is in its lowest held charge, and a group such as OH is whole unless a note says otherwise. A layer's band edges are calculated apart, in the same functional on a k-mesh, and lined up by the potential at its inner atoms. They are the bulk material's, and lack a thin layer's confinement, though a monolayer's are those of the lone sheet. A crystal's have r²SCAN's shift from spin–orbit coupling, which nothing else has, and a glass's lie in the tails of its bands. Against 10 measured activation energies of H₂'s reaction with dangling bonds and of the H's loss, with zero-point terms, HSE06 was 0.35 eV off on average (16% of their size). That missed our marks, but beat predicting no change between like cases. The others' mean misses were: HISS 0.36 eV (17%), r²SCAN 0.39 eV (18%). At the Si and Ge of a channel, its barriers counted from H₂ in the gas were on average 0.33 eV too low (21%), and its energies to free an H atom 0.48 eV too high (18%). Some of the measured barriers count from H₂ dissolved in the oxide, which could move that first error by 0.1 eV (6%) either way. Those are all in Si, SiGe, SiC or SiO₂, and no other material's, passivant's or step's energy was checked. r²SCAN's anharmonic X–H stretches were on average 2.6% from 12 measured ones, some of them on free surfaces. That failed our check, as it did no better between like cases than predicting no change. Against 10 measured levels of dangling bonds at Si and SiC under SiO₂, HSE06 was 0.58 eV off on average (28% of the gap). That failed our check, as it did no better between like cases than predicting no change. On Si its +1/0 levels were on average 0.31 eV too low (28%), and its 0/−1 levels 0.13 eV too high (12%). On SiC those of a C adatom over a second-layer C, which may not be the measured centre, were 2.01 eV too high (62%). On the hollow site, which was tried afterwards, its +1/0 level was 0.43 eV too low (13%), and its 0/−1 level 0.92 eV too high (28%). Against 46 measured levels of main-group defects in bulk crystals, placed in the middle of such stacks' channels, HSE06 gave a value for 43, and was 0.13 eV off on average (7% of the gap). That missed our marks, but beat predicting no change between like cases. Against 24 measured levels of transition metals placed likewise, HSE06 was 0.18 eV off on average (13% of the gap). That passed our check. Against 9 measured levels in insulators, which are less surely assigned, HSE06 gave a value for 7, and was 0.54 eV off on average (8% of the insulator's calculated gap), mostly too low. That missed our marks, but beat predicting no change between like cases. Against 36 measured valence offsets at insulators, HSE06 was 0.73 eV off on average (36% of their size), mostly too low. That missed our marks, but beat predicting no change between like cases. HSE06's isotropic hyperfine couplings were a median of 22% from 9 measured ones. That missed our marks, but beat predicting no change between like cases. For Al₂O₃ on 4H-SiC(0001), the HSE06 barrier for holes from 4H-SiC into amorphous Al₂O₃, at its (0001) face, is 0.25 eV (14%) under one laboratory's measurement. For Al₂O₃ on 4H-SiC(0001), the HSE06 barrier for electrons from 4H-SiC into amorphous Al₂O₃, at its (0001) face, is 0.89 eV (57%) under one laboratory's measurement. On Al₂O₃ on 4H-SiC(0001): The disorder of so small a cell leaves a built-in field of about 0.9 V/nm in the film, in HSE06, which shifts its levels with depth."], "members": [{"member": "B in place of the C", "HSE06": -0.24, "HISS": -0.1, "TASK": -0.63}, {"member": "OH", "note": "The stack was built round an H atom at this site, so a larger passivant may have less room than one that was there as the insulator grew. In HSE06 the passivant isn't only a cap, as it also bonds to other atoms: in charge +2, +1 and 0, Al261. Such a charge's energies aren't those of one bond. In HSE06's charge +2 the group has come apart, as H287 has left it. In HSE06's charge +1 the group has come apart, as H287 has left it. With the passivant: In HSE06's charge +2 and +1 every held start rebonded, so that the defect left the site at which it was made, or spread into the glass. A level to a charge that stayed includes that rearrangement, which needn't be undone when the carrier returns.", "HSE06": -0.24, "HISS": -0.2, "TASK": -0.4}], "agreement": {"margin": 0.05, "HISS against HSE06": {"on_each_member's_sign": {"agree": 2, "disagree": 0}, "on_each_pair's_order": {"agree": 0, "disagree": 0, "too_close_to_tell": 1}, "mean_difference": 0.09, "mean_absolute_difference_as_percent_of_the_mean_size": 37.5, "mean_absolute_difference_in_changes_between_members_as_percent_of_their_mean_size": null}, "TASK against HSE06": {"on_each_member's_sign": {"agree": 2, "disagree": 0}, "on_each_pair's_order": {"agree": 0, "disagree": 0, "too_close_to_tell": 1}, "mean_difference": -0.275, "mean_absolute_difference_as_percent_of_the_mean_size": 114.6, "mean_absolute_difference_in_changes_between_members_as_percent_of_their_mean_size": null}}}, {"quantity": "the level +1/0 with the passivant, in eV over the valence edge of 4H-SiC", "methods_and_checks": ["Plane-wave PAW DFT, with waves that fade out about a cutoff of 510 eV and end at 561, the one k-point (¼, ¼, ¼) and 0.01 eV of Gaussian smearing. The meta-GGA r²SCAN and the screened hybrid HSE06 each relaxed all the atoms, at a fixed lattice. The learned potential PET-MAD proposed the forms. Each defect is in its lowest held charge, and a group such as OH is whole unless a note says otherwise. A layer's band edges are calculated apart, in the same functional on a k-mesh, and lined up by the potential at its inner atoms. They are the bulk material's, and lack a thin layer's confinement, though a monolayer's are those of the lone sheet. A crystal's have r²SCAN's shift from spin–orbit coupling, which nothing else has, and a glass's lie in the tails of its bands. Against 10 measured activation energies of H₂'s reaction with dangling bonds and of the H's loss, with zero-point terms, HSE06 was 0.35 eV off on average (16% of their size). That missed our marks, but beat predicting no change between like cases. The others' mean misses were: HISS 0.36 eV (17%), r²SCAN 0.39 eV (18%). At the Si and Ge of a channel, its barriers counted from H₂ in the gas were on average 0.33 eV too low (21%), and its energies to free an H atom 0.48 eV too high (18%). Some of the measured barriers count from H₂ dissolved in the oxide, which could move that first error by 0.1 eV (6%) either way. Those are all in Si, SiGe, SiC or SiO₂, and no other material's, passivant's or step's energy was checked. r²SCAN's anharmonic X–H stretches were on average 2.6% from 12 measured ones, some of them on free surfaces. That failed our check, as it did no better between like cases than predicting no change. Against 10 measured levels of dangling bonds at Si and SiC under SiO₂, HSE06 was 0.58 eV off on average (28% of the gap). That failed our check, as it did no better between like cases than predicting no change. On Si its +1/0 levels were on average 0.31 eV too low (28%), and its 0/−1 levels 0.13 eV too high (12%). On SiC those of a C adatom over a second-layer C, which may not be the measured centre, were 2.01 eV too high (62%). On the hollow site, which was tried afterwards, its +1/0 level was 0.43 eV too low (13%), and its 0/−1 level 0.92 eV too high (28%). Against 46 measured levels of main-group defects in bulk crystals, placed in the middle of such stacks' channels, HSE06 gave a value for 43, and was 0.13 eV off on average (7% of the gap). That missed our marks, but beat predicting no change between like cases. Against 24 measured levels of transition metals placed likewise, HSE06 was 0.18 eV off on average (13% of the gap). That passed our check. Against 9 measured levels in insulators, which are less surely assigned, HSE06 gave a value for 7, and was 0.54 eV off on average (8% of the insulator's calculated gap), mostly too low. That missed our marks, but beat predicting no change between like cases. Against 36 measured valence offsets at insulators, HSE06 was 0.73 eV off on average (36% of their size), mostly too low. That missed our marks, but beat predicting no change between like cases. HSE06's isotropic hyperfine couplings were a median of 22% from 9 measured ones. That missed our marks, but beat predicting no change between like cases. For Al₂O₃ on 4H-SiC(0001), the HSE06 barrier for holes from 4H-SiC into amorphous Al₂O₃, at its (0001) face, is 0.25 eV (14%) under one laboratory's measurement. For Al₂O₃ on 4H-SiC(0001), the HSE06 barrier for electrons from 4H-SiC into amorphous Al₂O₃, at its (0001) face, is 0.89 eV (57%) under one laboratory's measurement. On Al₂O₃ on 4H-SiC(0001): The disorder of so small a cell leaves a built-in field of about 0.9 V/nm in the film, in HSE06, which shifts its levels with depth."], "members": [{"member": "B in place of the C", "HSE06": 0.2, "HISS": 0.25, "TASK": 0.02, "r²SCAN": 0.06}, {"member": "OH", "note": "The stack was built round an H atom at this site, so a larger passivant may have less room than one that was there as the insulator grew. In HSE06 the passivant isn't only a cap, as it also bonds to other atoms: in charge +2, +1 and 0, Al261. Such a charge's energies aren't those of one bond. In HSE06's charge +2 the group has come apart, as H287 has left it. In HSE06's charge +1 the group has come apart, as H287 has left it. With the passivant: In HSE06's charge +2 and +1 every held start rebonded, so that the defect left the site at which it was made, or spread into the glass. A level to a charge that stayed includes that rearrangement, which needn't be undone when the carrier returns.", "HSE06": 0.11, "HISS": 0.07, "TASK": 0.22, "r²SCAN": -0.02}], "agreement": {"margin": 0.05, "HISS against HSE06": {"on_each_member's_sign": {"agree": 2, "disagree": 0}, "on_each_pair's_order": {"agree": 1, "disagree": 0}, "mean_difference": 0.005, "mean_absolute_difference_as_percent_of_the_mean_size": 29.0, "mean_absolute_difference_in_changes_between_members_as_percent_of_their_mean_size": 100.0}, "TASK against HSE06": {"on_each_member's_sign": {"agree": 1, "disagree": 0, "too_close_to_tell": 1}, "on_each_pair's_order": {"agree": 0, "disagree": 1}, "mean_difference": -0.035, "mean_absolute_difference_as_percent_of_the_mean_size": 93.5, "mean_absolute_difference_in_changes_between_members_as_percent_of_their_mean_size": 322.2}, "r²SCAN against HSE06": {"on_each_member's_sign": {"agree": 1, "disagree": 0, "too_close_to_tell": 1}, "on_each_pair's_order": {"agree": 1, "disagree": 0}, "mean_difference": -0.135, "mean_absolute_difference_as_percent_of_the_mean_size": 87.1, "mean_absolute_difference_in_changes_between_members_as_percent_of_their_mean_size": 11.1}}}, {"quantity": "the level 0/−1 with the passivant, in eV over the valence edge of 4H-SiC", "methods_and_checks": ["Plane-wave PAW DFT, with waves that fade out about a cutoff of 510 eV and end at 561, the one k-point (¼, ¼, ¼) and 0.01 eV of Gaussian smearing. The meta-GGA r²SCAN and the screened hybrid HSE06 each relaxed all the atoms, at a fixed lattice. The learned potential PET-MAD proposed the forms. Each defect is in its lowest held charge, and a group such as OH is whole unless a note says otherwise. A layer's band edges are calculated apart, in the same functional on a k-mesh, and lined up by the potential at its inner atoms. They are the bulk material's, and lack a thin layer's confinement, though a monolayer's are those of the lone sheet. A crystal's have r²SCAN's shift from spin–orbit coupling, which nothing else has, and a glass's lie in the tails of its bands. Against 10 measured activation energies of H₂'s reaction with dangling bonds and of the H's loss, with zero-point terms, HSE06 was 0.35 eV off on average (16% of their size). That missed our marks, but beat predicting no change between like cases. The others' mean misses were: HISS 0.36 eV (17%), r²SCAN 0.39 eV (18%). At the Si and Ge of a channel, its barriers counted from H₂ in the gas were on average 0.33 eV too low (21%), and its energies to free an H atom 0.48 eV too high (18%). Some of the measured barriers count from H₂ dissolved in the oxide, which could move that first error by 0.1 eV (6%) either way. Those are all in Si, SiGe, SiC or SiO₂, and no other material's, passivant's or step's energy was checked. r²SCAN's anharmonic X–H stretches were on average 2.6% from 12 measured ones, some of them on free surfaces. That failed our check, as it did no better between like cases than predicting no change. Against 10 measured levels of dangling bonds at Si and SiC under SiO₂, HSE06 was 0.58 eV off on average (28% of the gap). That failed our check, as it did no better between like cases than predicting no change. On Si its +1/0 levels were on average 0.31 eV too low (28%), and its 0/−1 levels 0.13 eV too high (12%). On SiC those of a C adatom over a second-layer C, which may not be the measured centre, were 2.01 eV too high (62%). On the hollow site, which was tried afterwards, its +1/0 level was 0.43 eV too low (13%), and its 0/−1 level 0.92 eV too high (28%). Against 46 measured levels of main-group defects in bulk crystals, placed in the middle of such stacks' channels, HSE06 gave a value for 43, and was 0.13 eV off on average (7% of the gap). That missed our marks, but beat predicting no change between like cases. Against 24 measured levels of transition metals placed likewise, HSE06 was 0.18 eV off on average (13% of the gap). That passed our check. Against 9 measured levels in insulators, which are less surely assigned, HSE06 gave a value for 7, and was 0.54 eV off on average (8% of the insulator's calculated gap), mostly too low. That missed our marks, but beat predicting no change between like cases. Against 36 measured valence offsets at insulators, HSE06 was 0.73 eV off on average (36% of their size), mostly too low. That missed our marks, but beat predicting no change between like cases. HSE06's isotropic hyperfine couplings were a median of 22% from 9 measured ones. That missed our marks, but beat predicting no change between like cases. For Al₂O₃ on 4H-SiC(0001), the HSE06 barrier for holes from 4H-SiC into amorphous Al₂O₃, at its (0001) face, is 0.25 eV (14%) under one laboratory's measurement. For Al₂O₃ on 4H-SiC(0001), the HSE06 barrier for electrons from 4H-SiC into amorphous Al₂O₃, at its (0001) face, is 0.89 eV (57%) under one laboratory's measurement. On Al₂O₃ on 4H-SiC(0001): The disorder of so small a cell leaves a built-in field of about 0.9 V/nm in the film, in HSE06, which shifts its levels with depth."], "members": [{"member": "B in place of the C", "HSE06": 1.87, "HISS": 2.26, "TASK": 1.5, "r²SCAN": 1.4}, {"member": "Cl", "note": "The stack was built round an H atom at this site, so a larger passivant may have less room than one that was there as the insulator grew. In HSE06 the passivant isn't only a cap, as it also bonds to other atoms: in charge 0, Al249 and Al261. Such a charge's energies aren't those of one bond. In HSE06's charge −1 the passivant has left the defect's own atoms, and bonds to Al176, Al193 and Al249. In HSE06's charge −2 the passivant has left the defect's own atoms, and bonds to Al176, Al193 and Al249. With the passivant: In HSE06's charge −1 and −2 every held start rebonded, so that the defect left the site at which it was made, or spread into the glass. A level to a charge that stayed includes that rearrangement, which needn't be undone when the carrier returns. With the passivant: In charge 0 the atoms ended in different forms in HSE06 and r²SCAN, so part of their difference is one of structure.", "HSE06": 0.6, "HISS": 0.79, "TASK": -0.23, "r²SCAN": -0.01}, {"member": "SH", "note": "The stack was built round an H atom at this site, so a larger passivant may have less room than one that was there as the insulator grew. In HSE06 the passivant isn't only a cap, as it also bonds to other atoms: in charge 0, Al193 and Al249. Such a charge's energies aren't those of one bond. In HSE06's charge −1 the group has come apart, as H287 has left it. In HSE06's charge −1 the passivant has left the defect's own atoms, and bonds to Al193, O256 and Al261. In HSE06's charge −2 the group has come apart, as H287 has left it. In HSE06's charge −2 the passivant has left the defect's own atoms, and bonds to Al193, O256, Al261 and Al280. With the passivant: In HSE06's charge −1 and −2 every held start rebonded, so that the defect left the site at which it was made, or spread into the glass. A level to a charge that stayed includes that rearrangement, which needn't be undone when the carrier returns. With the passivant: In r²SCAN charge 0 lies 0.11 eV lower, by its relaxation alone, once the defect has moved to a site nearby, which isn't counted here.", "HSE06": 2.32, "HISS": 2.43, "TASK": 2.55, "r²SCAN": 1.98}], "agreement": {"margin": 0.05, "HISS against HSE06": {"on_each_member's_sign": {"agree": 3, "disagree": 0}, "on_each_pair's_order": {"agree": 3, "disagree": 0}, "mean_difference": 0.23, "mean_absolute_difference_as_percent_of_the_mean_size": 14.4, "mean_absolute_difference_in_changes_between_members_as_percent_of_their_mean_size": 16.3}, "TASK against HSE06": {"on_each_member's_sign": {"agree": 2, "disagree": 1}, "on_each_pair's_order": {"agree": 3, "disagree": 0}, "mean_difference": -0.323, "mean_absolute_difference_as_percent_of_the_mean_size": 29.9, "mean_absolute_difference_in_changes_between_members_as_percent_of_their_mean_size": 61.6}, "r²SCAN against HSE06": {"on_each_member's_sign": {"agree": 2, "disagree": 0, "too_close_to_tell": 1}, "on_each_pair's_order": {"agree": 3, "disagree": 0}, "mean_difference": -0.473, "mean_absolute_difference_as_percent_of_the_mean_size": 29.6, "mean_absolute_difference_in_changes_between_members_as_percent_of_their_mean_size": 15.7}}}, {"quantity": "the level −1/−2 with the passivant, in eV over the valence edge of 4H-SiC", "methods_and_checks": ["Plane-wave PAW DFT, with waves that fade out about a cutoff of 510 eV and end at 561, the one k-point (¼, ¼, ¼) and 0.01 eV of Gaussian smearing. The meta-GGA r²SCAN and the screened hybrid HSE06 each relaxed all the atoms, at a fixed lattice. The learned potential PET-MAD proposed the forms. Each defect is in its lowest held charge, and a group such as OH is whole unless a note says otherwise. A layer's band edges are calculated apart, in the same functional on a k-mesh, and lined up by the potential at its inner atoms. They are the bulk material's, and lack a thin layer's confinement, though a monolayer's are those of the lone sheet. A crystal's have r²SCAN's shift from spin–orbit coupling, which nothing else has, and a glass's lie in the tails of its bands. Against 10 measured activation energies of H₂'s reaction with dangling bonds and of the H's loss, with zero-point terms, HSE06 was 0.35 eV off on average (16% of their size). That missed our marks, but beat predicting no change between like cases. The others' mean misses were: HISS 0.36 eV (17%), r²SCAN 0.39 eV (18%). At the Si and Ge of a channel, its barriers counted from H₂ in the gas were on average 0.33 eV too low (21%), and its energies to free an H atom 0.48 eV too high (18%). Some of the measured barriers count from H₂ dissolved in the oxide, which could move that first error by 0.1 eV (6%) either way. Those are all in Si, SiGe, SiC or SiO₂, and no other material's, passivant's or step's energy was checked. r²SCAN's anharmonic X–H stretches were on average 2.6% from 12 measured ones, some of them on free surfaces. That failed our check, as it did no better between like cases than predicting no change. Against 10 measured levels of dangling bonds at Si and SiC under SiO₂, HSE06 was 0.58 eV off on average (28% of the gap). That failed our check, as it did no better between like cases than predicting no change. On Si its +1/0 levels were on average 0.31 eV too low (28%), and its 0/−1 levels 0.13 eV too high (12%). On SiC those of a C adatom over a second-layer C, which may not be the measured centre, were 2.01 eV too high (62%). On the hollow site, which was tried afterwards, its +1/0 level was 0.43 eV too low (13%), and its 0/−1 level 0.92 eV too high (28%). Against 46 measured levels of main-group defects in bulk crystals, placed in the middle of such stacks' channels, HSE06 gave a value for 43, and was 0.13 eV off on average (7% of the gap). That missed our marks, but beat predicting no change between like cases. Against 24 measured levels of transition metals placed likewise, HSE06 was 0.18 eV off on average (13% of the gap). That passed our check. Against 9 measured levels in insulators, which are less surely assigned, HSE06 gave a value for 7, and was 0.54 eV off on average (8% of the insulator's calculated gap), mostly too low. That missed our marks, but beat predicting no change between like cases. Against 36 measured valence offsets at insulators, HSE06 was 0.73 eV off on average (36% of their size), mostly too low. That missed our marks, but beat predicting no change between like cases. HSE06's isotropic hyperfine couplings were a median of 22% from 9 measured ones. That missed our marks, but beat predicting no change between like cases. For Al₂O₃ on 4H-SiC(0001), the HSE06 barrier for holes from 4H-SiC into amorphous Al₂O₃, at its (0001) face, is 0.25 eV (14%) under one laboratory's measurement. For Al₂O₃ on 4H-SiC(0001), the HSE06 barrier for electrons from 4H-SiC into amorphous Al₂O₃, at its (0001) face, is 0.89 eV (57%) under one laboratory's measurement. On Al₂O₃ on 4H-SiC(0001): The disorder of so small a cell leaves a built-in field of about 0.9 V/nm in the film, in HSE06, which shifts its levels with depth."], "members": [{"member": "B in place of the C", "HSE06": 2.59, "HISS": 3.1, "TASK": 2.23, "r²SCAN": 2.24}, {"member": "Cl", "note": "The stack was built round an H atom at this site, so a larger passivant may have less room than one that was there as the insulator grew. In HSE06 the passivant isn't only a cap, as it also bonds to other atoms: in charge 0, Al249 and Al261. Such a charge's energies aren't those of one bond. In HSE06's charge −1 the passivant has left the defect's own atoms, and bonds to Al176, Al193 and Al249. In HSE06's charge −2 the passivant has left the defect's own atoms, and bonds to Al176, Al193 and Al249. With the passivant: In HSE06's charge −1 and −2 every held start rebonded, so that the defect left the site at which it was made, or spread into the glass. A level to a charge that stayed includes that rearrangement, which needn't be undone when the carrier returns. With the passivant: In charge 0 the atoms ended in different forms in HSE06 and r²SCAN, so part of their difference is one of structure.", "HSE06": 1.6, "HISS": 2.03, "TASK": 1.16, "r²SCAN": 1.24}, {"member": "SH", "note": "The stack was built round an H atom at this site, so a larger passivant may have less room than one that was there as the insulator grew. In HSE06 the passivant isn't only a cap, as it also bonds to other atoms: in charge 0, Al193 and Al249. Such a charge's energies aren't those of one bond. In HSE06's charge −1 the group has come apart, as H287 has left it. In HSE06's charge −1 the passivant has left the defect's own atoms, and bonds to Al193, O256 and Al261. In HSE06's charge −2 the group has come apart, as H287 has left it. In HSE06's charge −2 the passivant has left the defect's own atoms, and bonds to Al193, O256, Al261 and Al280. With the passivant: In HSE06's charge −1 and −2 every held start rebonded, so that the defect left the site at which it was made, or spread into the glass. A level to a charge that stayed includes that rearrangement, which needn't be undone when the carrier returns. With the passivant: In r²SCAN charge 0 lies 0.11 eV lower, by its relaxation alone, once the defect has moved to a site nearby, which isn't counted here.", "HSE06": 2.92, "HISS": 3.37, "TASK": 2.44, "r²SCAN": 2.52}], "agreement": {"margin": 0.05, "HISS against HSE06": {"on_each_member's_sign": {"agree": 3, "disagree": 0}, "on_each_pair's_order": {"agree": 3, "disagree": 0}, "mean_difference": 0.463, "mean_absolute_difference_as_percent_of_the_mean_size": 19.5, "mean_absolute_difference_in_changes_between_members_as_percent_of_their_mean_size": 6.1}, "TASK against HSE06": {"on_each_member's_sign": {"agree": 3, "disagree": 0}, "on_each_pair's_order": {"agree": 3, "disagree": 0}, "mean_difference": -0.427, "mean_absolute_difference_as_percent_of_the_mean_size": 18.0, "mean_absolute_difference_in_changes_between_members_as_percent_of_their_mean_size": 9.1}, "r²SCAN against HSE06": {"on_each_member's_sign": {"agree": 3, "disagree": 0}, "on_each_pair's_order": {"agree": 3, "disagree": 0}, "mean_difference": -0.37, "mean_absolute_difference_as_percent_of_the_mean_size": 15.6, "mean_absolute_difference_in_changes_between_members_as_percent_of_their_mean_size": 3.8}}}, {"quantity": "the binding energy against the free atoms or radicals, in eV, with the Fermi level at mid-gap in 4H-SiC", "methods_and_checks": ["Plane-wave PAW DFT, with waves that fade out about a cutoff of 510 eV and end at 561, the one k-point (¼, ¼, ¼) and 0.01 eV of Gaussian smearing. The meta-GGA r²SCAN and the screened hybrid HSE06 each relaxed all the atoms, at a fixed lattice. The learned potential PET-MAD proposed the forms. Each defect is in its lowest held charge, and a group such as OH is whole unless a note says otherwise. A layer's band edges are calculated apart, in the same functional on a k-mesh, and lined up by the potential at its inner atoms. They are the bulk material's, and lack a thin layer's confinement, though a monolayer's are those of the lone sheet. A crystal's have r²SCAN's shift from spin–orbit coupling, which nothing else has, and a glass's lie in the tails of its bands. Against 10 measured activation energies of H₂'s reaction with dangling bonds and of the H's loss, with zero-point terms, HSE06 was 0.35 eV off on average (16% of their size). That missed our marks, but beat predicting no change between like cases. The others' mean misses were: HISS 0.36 eV (17%), r²SCAN 0.39 eV (18%). At the Si and Ge of a channel, its barriers counted from H₂ in the gas were on average 0.33 eV too low (21%), and its energies to free an H atom 0.48 eV too high (18%). Some of the measured barriers count from H₂ dissolved in the oxide, which could move that first error by 0.1 eV (6%) either way. Those are all in Si, SiGe, SiC or SiO₂, and no other material's, passivant's or step's energy was checked. r²SCAN's anharmonic X–H stretches were on average 2.6% from 12 measured ones, some of them on free surfaces. That failed our check, as it did no better between like cases than predicting no change. Against 10 measured levels of dangling bonds at Si and SiC under SiO₂, HSE06 was 0.58 eV off on average (28% of the gap). That failed our check, as it did no better between like cases than predicting no change. On Si its +1/0 levels were on average 0.31 eV too low (28%), and its 0/−1 levels 0.13 eV too high (12%). On SiC those of a C adatom over a second-layer C, which may not be the measured centre, were 2.01 eV too high (62%). On the hollow site, which was tried afterwards, its +1/0 level was 0.43 eV too low (13%), and its 0/−1 level 0.92 eV too high (28%). Against 46 measured levels of main-group defects in bulk crystals, placed in the middle of such stacks' channels, HSE06 gave a value for 43, and was 0.13 eV off on average (7% of the gap). That missed our marks, but beat predicting no change between like cases. Against 24 measured levels of transition metals placed likewise, HSE06 was 0.18 eV off on average (13% of the gap). That passed our check. Against 9 measured levels in insulators, which are less surely assigned, HSE06 gave a value for 7, and was 0.54 eV off on average (8% of the insulator's calculated gap), mostly too low. That missed our marks, but beat predicting no change between like cases. Against 36 measured valence offsets at insulators, HSE06 was 0.73 eV off on average (36% of their size), mostly too low. That missed our marks, but beat predicting no change between like cases. HSE06's isotropic hyperfine couplings were a median of 22% from 9 measured ones. That missed our marks, but beat predicting no change between like cases. For Al₂O₃ on 4H-SiC(0001), the HSE06 barrier for holes from 4H-SiC into amorphous Al₂O₃, at its (0001) face, is 0.25 eV (14%) under one laboratory's measurement. For Al₂O₃ on 4H-SiC(0001), the HSE06 barrier for electrons from 4H-SiC into amorphous Al₂O₃, at its (0001) face, is 0.89 eV (57%) under one laboratory's measurement. On Al₂O₃ on 4H-SiC(0001): The disorder of so small a cell leaves a built-in field of about 0.9 V/nm in the film, in HSE06, which shifts its levels with depth."], "members": [{"member": "Cl", "note": "At mid-gap HSE06 has the charge −1 when bare, and −1 with the passivant. The stack was built round an H atom at this site, so a larger passivant may have less room than one that was there as the insulator grew. In HSE06 the passivant isn't only a cap, as it also bonds to other atoms: in charge 0, Al249 and Al261. Such a charge's energies aren't those of one bond. In HSE06's charge −1 the passivant has left the defect's own atoms, and bonds to Al176, Al193 and Al249. In HSE06's charge −2 the passivant has left the defect's own atoms, and bonds to Al176, Al193 and Al249. With the passivant: In HSE06's charge −1 and −2 every held start rebonded, so that the defect left the site at which it was made, or spread into the glass. A level to a charge that stayed includes that rearrangement, which needn't be undone when the carrier returns. With the passivant: In charge 0 the atoms ended in different forms in HSE06 and r²SCAN, so part of their difference is one of structure.", "HSE06": 1.08, "HISS": 1.32, "r²SCAN": 1.31}, {"member": "F", "note": "At mid-gap HSE06 has the charge −1 when bare, and 0 with the passivant. The stack was built round an H atom at this site, so a larger passivant may have less room than one that was there as the insulator grew. In HSE06 the passivant isn't only a cap, as it also bonds to other atoms: in charge 0, Al261. Such a charge's energies aren't those of one bond. With the passivant: In charge 0 the atoms ended in different forms in HSE06 and r²SCAN, so part of their difference is one of structure.", "HSE06": 3.03, "HISS": 3.28, "r²SCAN": 2.99}, {"member": "H", "note": "At mid-gap HSE06 has the charge −1 when bare, and 0 with the passivant.", "HSE06": 3.91, "HISS": 4.12, "r²SCAN": 3.79}, {"member": "NH₂", "note": "At mid-gap HSE06 has the charge −1 when bare, and 0 with the passivant. The stack was built round an H atom at this site, so a larger passivant may have less room than one that was there as the insulator grew. In HSE06 the passivant isn't only a cap, as it also bonds to other atoms: in charge 0, Al261. Such a charge's energies aren't those of one bond.", "HSE06": 1.87, "HISS": 2.08, "r²SCAN": 1.59}, {"member": "OH", "note": "At mid-gap HSE06 has the charge −1 when bare, and 0 with the passivant. The stack was built round an H atom at this site, so a larger passivant may have less room than one that was there as the insulator grew. In HSE06 the passivant isn't only a cap, as it also bonds to other atoms: in charge +2, +1 and 0, Al261. Such a charge's energies aren't those of one bond. In HSE06's charge +2 the group has come apart, as H287 has left it. In HSE06's charge +1 the group has come apart, as H287 has left it. With the passivant: In HSE06's charge +2 and +1 every held start rebonded, so that the defect left the site at which it was made, or spread into the glass. A level to a charge that stayed includes that rearrangement, which needn't be undone when the carrier returns.", "HSE06": 2.44, "HISS": 2.68, "r²SCAN": 2.25}, {"member": "SH", "note": "At mid-gap HSE06 has the charge −1 when bare, and 0 with the passivant. The stack was built round an H atom at this site, so a larger passivant may have less room than one that was there as the insulator grew. In HSE06 the passivant isn't only a cap, as it also bonds to other atoms: in charge 0, Al193 and Al249. Such a charge's energies aren't those of one bond. In HSE06's charge −1 the group has come apart, as H287 has left it. In HSE06's charge −1 the passivant has left the defect's own atoms, and bonds to Al193, O256 and Al261. In HSE06's charge −2 the group has come apart, as H287 has left it. In HSE06's charge −2 the passivant has left the defect's own atoms, and bonds to Al193, O256, Al261 and Al280. With the passivant: In HSE06's charge −1 and −2 every held start rebonded, so that the defect left the site at which it was made, or spread into the glass. A level to a charge that stayed includes that rearrangement, which needn't be undone when the carrier returns. With the passivant: In r²SCAN charge 0 lies 0.11 eV lower, by its relaxation alone, once the defect has moved to a site nearby, which isn't counted here.", "HSE06": -0.46, "HISS": -0.41, "r²SCAN": -0.57}], "agreement": {"margin": 0.05, "all methods": {"on_each_member's_sign": {"agree": 6, "disagree": 0}, "on_each_pair's_order": {"agree": 15, "disagree": 0}}, "HISS against HSE06": {"on_each_member's_sign": {"agree": 6, "disagree": 0}, "on_each_pair's_order": {"agree": 15, "disagree": 0}, "mean_difference": 0.2, "mean_absolute_difference_as_percent_of_the_mean_size": 9.4, "mean_absolute_difference_in_changes_between_members_as_percent_of_their_mean_size": 4.0}, "r²SCAN against HSE06": {"on_each_member's_sign": {"agree": 6, "disagree": 0}, "on_each_pair's_order": {"agree": 15, "disagree": 0}, "mean_difference": -0.085, "mean_absolute_difference_as_percent_of_the_mean_size": 7.6, "mean_absolute_difference_in_changes_between_members_as_percent_of_their_mean_size": 10.6}}}]}